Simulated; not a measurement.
{"material": "amorphous Ni₅₀W₃₀B₂₀", "nominal_atomic_percent": {"B": 20.0, "Ni": 50.0, "W": 30.0}, "how_its_cells_were_made": "The learned potential PET-MAD-S 1.6 cooled 6 melts of about 100 atoms (starting temperature 4000 to 4500 K) at 110 to 120 K/ps, with its pressure corrected to DFT's, to 45% of their starting temperature, and then to 300 K in a few ps. VASP, in r²SCAN at one k-point, without spin, then relaxed each glass's atoms and volume at 0 K. So fast a quench leaves more disorder than a real glass has, and the composition may really crystallise or unmix.", "cells": 6, "density": {"method": "The volume that VASP's r²SCAN gave after the learned potential's quench.", "known_error": "Against 31 measured amorphous metals it was 3% high on average, and its root-mean-square error in a change was 9%.", "g_per_cm3": 12.8}, "resistivity": {"method": "Calculated by the Kubo–Greenwood formula, in r²SCAN without spin, by our plane-wave PAW DFT code, at 500 eV on a shifted 3×3×3 mesh. The formula's delta function is broadened to a half-width of 0.1 eV at 1/e of its height. The cells' conductivities are averaged over the axes and then over the cells. The structure is VASP's relaxed one, with no thermal motion, so the temperature enters only by the Fermi function. Spin–orbit coupling, localisation beyond the cell, and a real sample's impurities, voids and surfaces are left out.", "known_error": "It narrowly missed our bar on 93 measured amorphous metals with under 40% of Mn, Fe and Co. It was about 10% low on average, and the root-mean-square error of the logarithm was 26% (32% among films), against 53% for one constant. By a split made afterwards, the 71 that are based on transition metals give 21% against 28%, with 83% of clearly different pairs in the right order, where our bar is 85%. All ten that measure over 300 µΩ cm came out at 0.4 to 0.7 of that. Only one of the 93 held nitrogen, and none was a boride or phosphide of an early transition metal.", "numerical_tests": "In tests on other cells, a 4×4×4 mesh moved seven resistivities by −2 to +7%. In PBEsol, 200 atoms moved three glasses' by about 1%, and raised a better conductor's by 19%. Our own sum on VASP's matrix elements agreed within 3% in three cells, in r²SCAN and PBEsol.", "at_300_k_microohm_cm": 157.0, "its_standard_error_over_the_cells": 1.0, "by_cell_microohm_cm": {"1": 161.0, "2": 153.0, "3": 162.0, "4": 155.0, "5": 156.0, "6": 155.0}, "at_other_broadenings_microohm_cm": {"0.05 eV": 158.0, "0.2 eV": 154.0, "0.4 eV": 150.0}, "notes_on_the_results": {"cautions": ["Among the checked alloys that were calculated at 100 to 200 µΩ cm, one constant did as well as this method (22%), so a small difference from another such alloy may not be real."]}}, "thermal_conductivity": {"method": "The electrons' part is from the same Kubo–Greenwood sums, in r²SCAN without spin, by our plane-wave PAW DFT code. The vibrations' part is by the harmonic theory of Allen and Feldman, in r²SCAN without spin, by our plane-wave PAW DFT code. That relaxed the atoms of cells 1 and 2 again, and found the force constants by perturbation theory, at 500 eV and Γ with the levels smeared by 0.2 eV. They were interpolated to 4×4×4 wavevectors, and the theory's delta function was given a standard deviation of 0.65 to 0.67 meV. The structure is frozen at every temperature. Anharmonicity and the long free paths of sound waves are left out.", "known_error": "It failed our check on 17 totals from laboratories, with a root-mean-square error of the logarithm of 44%, against 42% for a guess from one resistivity for all. Without one paper's three Fe–Sn films, whose values are indirect, those are 27 and 39%. By a split made afterwards, the seven non-magnetic ones, all bulk glasses of Zr or Pd, give 9 and 15%, but are too few to judge by. The electrons' part has the resistivity's error. In five non-magnetic glasses the vibrations' part was 0.4 to 0.8 of what the measured total leaves after the Wiedemann–Franz law. Only room temperature was compared.", "total_at_300_k_w_per_m_k": 5.21, "electrons_part_at_300_k_w_per_m_k": 4.61, "their_lorenz_number_v2_per_k2": 2.41e-08, "vibrations_part_at_300_k_w_per_m_k": 0.6, "total_by_temperature_w_per_m_k": {"100 K": 2.02, "150 K": 2.86, "200 K": 3.65, "250 K": 4.43, "300 K": 5.21, "400 K": 6.79, "500 K": 8.38, "600 K": 9.99}}, "thermopower": {"method": "The same Kubo–Greenwood sums, in r²SCAN without spin, by our plane-wave PAW DFT code.", "known_error": "It isn't converged in the mesh or the broadening, and halving or doubling that flipped its sign in about a third of 270 alloys. In three papers' nine glasses, eight of them based on Ca or Ga, its sign was right, and its root-mean-square error was 4 µV/K, against 6 for guessing zero. It didn't follow their changes with composition.", "at_300_k_microvolt_per_k": 1.4, "its_standard_error_over_the_cells": 0.8, "at_other_broadenings_microvolt_per_k": {"0.05 eV": 2.4, "0.2 eV": 1.4}}, "density_of_states": {"method": "Our sums over the same levels, in r²SCAN without spin, by our plane-wave PAW DFT code, each broadened by exp(−x²/s²) with s = 0.15 eV, and counting both spins.", "known_error": "It wasn't checked against measurements. A measured Sommerfeld coefficient is larger than the bare one, by the electrons' coupling to vibrations and spins.", "at_the_fermi_level_per_ev_and_atom": 0.67, "bare_sommerfeld_coefficient_mj_per_k2_and_mole_of_atoms": 1.6, "by_depth_below_the_fermi_level_per_ev_and_atom": {"0.5 eV": 0.92, "1 eV": 1.22, "1.5 eV": 1.44, "2 eV": 1.46, "2.5 eV": 1.44, "3 eV": 1.52, "3.5 eV": 1.4, "4 eV": 1.15, "4.5 eV": 0.84, "5 eV": 0.61, "5.5 eV": 0.48, "6 eV": 0.39, "6.5 eV": 0.34, "7 eV": 0.26, "7.5 eV": 0.17, "8 eV": 0.04}}, "thermodynamics": {"method": "Our harmonic sums over the modes of cells 1 and 2, in r²SCAN without spin, by our plane-wave PAW DFT code, at constant volume and with no part for electrons or spins.", "known_error": "They weren't checked against measurements. They leave out anharmonicity, expansion, the glass transition and the configurational entropy.", "heat_capacity_j_per_g_k": {"100 K": 0.144, "150 K": 0.192, "200 K": 0.22, "250 K": 0.239, "300 K": 0.251, "400 K": 0.265, "500 K": 0.272, "600 K": 0.277}, "vibrational_entropy_at_300_k_j_per_k_and_mole_of_atoms": 28.0, "zero_point_energy_mev_per_atom": 45.3}, "run_times": ["r²SCAN ground state and Kubo–Greenwood sums in our DFT code, 6 runs (100 atoms): 140 to 184 s each on 16 vCPUs (AMD EPYC).", "r²SCAN relaxation, perturbation theory and Allen–Feldman sums in our DFT code, 2 runs (100 atoms): 606 to 626 s each on 16 vCPUs (AMD EPYC)."]}